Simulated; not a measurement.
{"formula": "Ta4C3N", "space_group": "Pm-3m", "property": "plasma frequency and Fermi velocity", "method": {"name": "r²SCAN", "program": "The DFT code and BoltzTraP2 26.3.1", "known_error": "In our tests on 28 metals, its plasma frequencies missed the measured ones by 13% in the median and were mostly too high, most of all in the magnets Fe and FeSn, at 1.7 and 2.6 times the measured."}, "notes": ["BoltzTraP2 interpolated the bands from 110 irreducible k-points. The sums over the Fermi surface are at 300 K, without spin–orbit coupling. The plasma frequency is Drude's, unscreened. All electrons are taken to have one mean free path λ, which isn't calculated. Correlations that make electrons heavier are left out."], "structure": {"cell": {"a": 4.445}, "sites": [["Ta", "1a", 0, 0, 0], ["Ta", "3c", 0, 0.5, 0.5], ["C", "3d", 0.5, 0, 0], ["N", "1b", 0.5, 0.5, 0.5]], "relaxed_in": "r²SCAN", "starting_structure": "an ordered model of a disordered alloy, made by putting other elements into a structure from the Materials Project or the Crystallography Open Database and relaxing it with the learned potential PET-OMat"}, "values": {"plasma_frequency_eV": 8.45, "rms_fermi_velocity_1e5_m_per_s": 9.46, "resistivity_times_mean_free_path_1e-16_ohm_m2": 6.61}, "ground_state": {"method": "r²SCAN", "program": "dft", "energy_above_hull_meV_per_atom": 81, "magnetic_order": "none"}, "run_times": {"this_property": ["r²SCAN single point with band energies, 2 runs (8 atoms, 500 k-points): 5 s (bands at 44 k-points) and 6 s (bands at 110 k-points) on 4 vCPUs (AMD EPYC).", "r²SCAN single point with band energies (8 atoms, 500 k-points, bands at 320 k-points): 10 s on 16 vCPUs (AMD EPYC).", "BoltzTraP2, band interpolation and Boltzmann transport, 2 runs (8 atoms, 8 bands): 13 s (44 irreducible k-points) and 23 s (110 irreducible k-points) on 4 vCPUs (AMD EPYC).", "Together these used 5.8 vCPU-minutes."]}}